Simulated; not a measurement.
{"formula": "Ca6NiN5", "space_group": "P6_3/mcm", "property": "infrared spectrum", "method": {"name": "r²SCAN, from the harmonic vibrations at Γ and the Born charges, with those charges from Berry phases, and with the electronic permittivity in HSE06", "program": "dft", "known_error": "In our tests of r²SCAN on 200 measured infrared and Raman lines of 41 crystals, half of the frequencies were within 1.6% and nine in ten within 7%, soft ones worst, but no intensity was compared with a measurement; none of those tests was on a magnet."}, "notes": ["In our tests HSE06's electronic permittivity was 5% below the measured one in MnO, and 7 to 25% below PBEsol+U's in four oxides.", "Only a few kinds of bond are examined in naming a mode's motion, so it may also stretch others.", "The magnetic order has less symmetry than the atoms, and the modes are averaged over its domains, so any splitting that it causes is left out.", "The lines are at their harmonic, transverse frequencies. Stability away from Γ wasn't calculated. Intensities are areas, averaged over directions and for a mole of the formula as it's written. A relative one has the largest as 100, and is null where symmetry forbids the line. Brackets give the direction of the field that is absorbed. Only the main shares of the kinetic energy are given.", "The remaining notes are on the crystal's structure and ground state.", "r²SCAN can choose the wrong magnetic order, or give one to a crystal that really has none."], "caution": "Some of these results are doubtful; see the notes after them.", "values": {"infrared_active_lines": 10, "strongest_line_cm-1": 636, "its_intensity_km_per_mol": 2648, "total_intensity_km_per_mol": 10259, "highest_polar_longitudinal_frequency_cm-1": 695, "lines": [{"frequency_cm-1": 75, "symmetry": "E2u", "relative_intensity": null, "raman_active": false, "kinetic_energy": "Ca 88%"}, {"frequency_cm-1": 96, "symmetry": "E2g", "relative_intensity": null, "raman_active": true, "kinetic_energy": "Ca 54%, Ni 30%, N 16%"}, {"frequency_cm-1": 127, "symmetry": "E1g", "relative_intensity": null, "raman_active": true, "kinetic_energy": "Ca 95%"}, {"frequency_cm-1": 128, "symmetry": "A2u (∥ c)", "relative_intensity": 0, "raman_active": false, "kinetic_energy": "Ca 73%, Ni 26%"}, {"frequency_cm-1": 146, "symmetry": "B2g", "relative_intensity": null, "raman_active": false, "kinetic_energy": "Ni 62%, Ca 37%"}, {"frequency_cm-1": 157, "symmetry": "E2u", "relative_intensity": null, "raman_active": false, "kinetic_energy": "Ca 99%"}, {"frequency_cm-1": 169, "symmetry": "B2g", "relative_intensity": null, "raman_active": false, "kinetic_energy": "Ca 77%"}, {"frequency_cm-1": 173, "symmetry": "E1u (⊥ c)", "relative_intensity": 9, "raman_active": false, "kinetic_energy": "Ca 44%, Ni 42%"}, {"frequency_cm-1": 177, "symmetry": "B1u", "relative_intensity": null, "raman_active": false, "kinetic_energy": "Ca 99%"}, {"frequency_cm-1": 188, "symmetry": "E1g", "relative_intensity": null, "raman_active": true, "kinetic_energy": "Ca 100%"}, {"frequency_cm-1": 190, "symmetry": "E2g", "relative_intensity": null, "raman_active": true, "kinetic_energy": "Ca 65%, Ni 27%"}, {"frequency_cm-1": 196, "symmetry": "A1g", "relative_intensity": null, "raman_active": true, "kinetic_energy": "Ca 100%"}, {"frequency_cm-1": 210, "symmetry": "E1g", "relative_intensity": null, "raman_active": true, "kinetic_energy": "N 79%, Ca 21%", "motion": "turns NiN₃ groups"}, {"frequency_cm-1": 212, "symmetry": "B1u", "relative_intensity": null, "raman_active": false, "kinetic_energy": "Ca 86%"}, {"frequency_cm-1": 214, "symmetry": "E2u", "relative_intensity": null, "raman_active": false, "kinetic_energy": "N 72%, Ca 28%", "motion": "turns NiN₃ groups"}, {"frequency_cm-1": 214, "symmetry": "E1u (⊥ c)", "relative_intensity": 26, "raman_active": false, "kinetic_energy": "Ca 68%, N 30%"}, {"frequency_cm-1": 220, "symmetry": "A2u (∥ c)", "relative_intensity": 10, "raman_active": false, "kinetic_energy": "Ni 55%, Ca 44%"}, {"frequency_cm-1": 224, "symmetry": "A2g", "relative_intensity": null, "raman_active": false, "kinetic_energy": "N 61%, Ca 39%", "motion": "turns NiN₃ groups"}, {"frequency_cm-1": 226, "symmetry": "E2g", "relative_intensity": null, "raman_active": true, "kinetic_energy": "Ca 79%, N 17%"}, {"frequency_cm-1": 241, "symmetry": "B2u", "relative_intensity": null, "raman_active": false, "kinetic_energy": "N 75%, Ca 25%", "motion": "turns NiN₃ groups"}, {"frequency_cm-1": 244, "symmetry": "E2g", "relative_intensity": null, "raman_active": true, "kinetic_energy": "N 63%, Ca 33%", "motion": "bends NiN₃ groups"}, {"frequency_cm-1": 251, "symmetry": "E1u (⊥ c)", "relative_intensity": 42, "raman_active": false, "kinetic_energy": "Ca 68%, N 32%"}, {"frequency_cm-1": 254, "symmetry": "E2u", "relative_intensity": null, "raman_active": false, "kinetic_energy": "Ca 75%, N 25%"}, {"frequency_cm-1": 256, "symmetry": "B1g", "relative_intensity": null, "raman_active": false, "kinetic_energy": "Ca 91%"}, {"frequency_cm-1": 260, "symmetry": "A2u (∥ c)", "relative_intensity": 59, "raman_active": false, "kinetic_energy": "N 82%", "motion": "bends NiN₃ groups"}, {"frequency_cm-1": 264, "symmetry": "E1g", "relative_intensity": null, "raman_active": true, "kinetic_energy": "Ca 85%, N 15%"}, {"frequency_cm-1": 269, "symmetry": "B2g", "relative_intensity": null, "raman_active": false, "kinetic_energy": "Ca 47%, N 31%, Ni 23%"}, {"frequency_cm-1": 294, "symmetry": "E1u (⊥ c)", "relative_intensity": 14, "raman_active": false, "kinetic_energy": "N 43%, Ca 42%"}, {"frequency_cm-1": 296, "symmetry": "A1u", "relative_intensity": null, "raman_active": false, "kinetic_energy": "Ca 100%"}, {"frequency_cm-1": 305, "symmetry": "E2g", "relative_intensity": null, "raman_active": true, "kinetic_energy": "Ca 66%, N 23%"}, {"frequency_cm-1": 309, "symmetry": "A2g", "relative_intensity": null, "raman_active": false, "kinetic_energy": "Ca 54%, N 46%"}, {"frequency_cm-1": 333, "symmetry": "B2u", "relative_intensity": null, "raman_active": false, "kinetic_energy": "Ca 75%, N 25%"}, {"frequency_cm-1": 336, "symmetry": "A1g", "relative_intensity": null, "raman_active": true, "kinetic_energy": "Ca 100%"}, {"frequency_cm-1": 362, "symmetry": "E2u", "relative_intensity": null, "raman_active": false, "kinetic_energy": "N 90%"}, {"frequency_cm-1": 370, "symmetry": "B1g", "relative_intensity": null, "raman_active": false, "kinetic_energy": "N 91%"}, {"frequency_cm-1": 371, "symmetry": "E1u (⊥ c)", "relative_intensity": 88, "raman_active": false, "kinetic_energy": "N 86%"}, {"frequency_cm-1": 371, "symmetry": "A2g", "relative_intensity": null, "raman_active": false, "kinetic_energy": "N 93%"}, {"frequency_cm-1": 372, "symmetry": "B2g", "relative_intensity": null, "raman_active": false, "kinetic_energy": "N 60%, Ca 40%"}, {"frequency_cm-1": 433, "symmetry": "E1g", "relative_intensity": null, "raman_active": true, "kinetic_energy": "N 99%"}, {"frequency_cm-1": 441, "symmetry": "E2g", "relative_intensity": null, "raman_active": true, "kinetic_energy": "N 95%"}, {"frequency_cm-1": 479, "symmetry": "A2u (∥ c)", "relative_intensity": 40, "raman_active": false, "kinetic_energy": "N 97%"}, {"frequency_cm-1": 547, "symmetry": "B1u", "relative_intensity": null, "raman_active": false, "kinetic_energy": "N 86%"}, {"frequency_cm-1": 636, "symmetry": "E1u (⊥ c)", "relative_intensity": 100, "raman_active": false, "kinetic_energy": "N 77%, Ni 23%", "motion": "stretches Ni–N antisymmetrically"}, {"frequency_cm-1": 638, "symmetry": "E2g", "relative_intensity": null, "raman_active": true, "kinetic_energy": "N 77%, Ni 22%", "motion": "stretches Ni–N antisymmetrically"}, {"frequency_cm-1": 681, "symmetry": "B1u", "relative_intensity": null, "raman_active": false, "kinetic_energy": "N 100%", "motion": "stretches Ni–N symmetrically"}, {"frequency_cm-1": 685, "symmetry": "A1g", "relative_intensity": null, "raman_active": true, "kinetic_energy": "N 100%", "motion": "stretches Ni–N symmetrically"}]}, "structure": {"cell": {"a": 6.166, "c": 12.215}, "sites": [["Ca", "12k", 0.3944, 0, 0.1208], ["Ni", "2a", 0, 0, 0.25], ["N", "4d", "1/3", "2/3", 0], ["N", "6g", 0.7101, 0, 0.25]], "relaxed_in": "r²SCAN", "starting_structure": "a guess, made by putting other elements into another crystal's structure, and relaxing or resizing it with learned potentials"}, "ground_state": {"method": "r²SCAN", "program": "dft", "energy_above_hull_meV_per_atom": 49, "magnetic_order": "antiferromagnetic"}, "notes_on_the_results": {"notes": ["By symmetry, the optical modes are 3A1g + 5E1g + 7E2g, seen in Raman spectra alone; 4A2u + 6E1u, seen in infrared spectra alone; and A1u + 3A2g + 2B1g + 4B1u + 4B2g + 2B2u + 5E2u, seen in neither.", "The second strongest line, at 371 cm⁻¹, is 88% as strong as the strongest, so a small error could make them change places.", "The Born charges, as means over directions and each element's atoms, are 2.13 for Ca, 0.71 for Ni and −2.70 for N. A line's dipole needn't follow from the mean Born charges, since their principal values run from −1.28 to 1.70 for Ni and from −3.59 to −1.71 for N.", "The remaining notes are on the crystal's structure and ground state.", "In its magnetic order, a distortion strains the crystal by up to 0.7% and shifts atoms by up to 0.07 Å, which is averaged out in the structure that is given.", "Without a U, the gap in r²SCAN of a compound with moments on an open d shell can be several times too narrow."]}, "run_times": {"this_property": ["r²SCAN finite-difference Γ-point phonons with their ground state (48 atoms, 54 k-points, spin-polarised): 2.1 h on 16 vCPUs (Intel Xeon).", "r²SCAN single point with Berry-phase polarisation, 24 runs (48 atoms, 72 k-points, spin-polarised): 50 s to 16 min each on 16 vCPUs (Intel Xeon), summing to 3.5 h.", "HSE06 single point (48 atoms, 12 k-points, spin-polarised): 3.5 min on 16 vCPUs (Intel Xeon).", "HSE06 DFPT permittivity and Born charges with their ground state (48 atoms, 12 k-points, further k-points of its own for the field's response, spin-polarised): 39 min on 32 vCPUs (Intel Xeon).", "Together these used 111 vCPU-hours."]}}